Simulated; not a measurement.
{"step": "As–H → H in one of that atom's back bonds", "site": "a dangling bond on As, backed by one Al, one Ga and one In", "place": "1.0 Å into the In₀.₅Ga₀.₅As from interface 2, the lower As-terminated (001) face of In₀.₅Ga₀.₅As under Al₂O₃", "stack": "Al₂O₃ on As-terminated In₀.₅Ga₀.₅As(001)", "series": ["H that leaves one passivated site, to end in a back bond (at H107, a dangling bond on As, backed by one Al, one Ga and one In) in a stack of Al₂O₃ on As-terminated In₀.₅Ga₀.₅As(001), by the charge", "the step X–H → H in one of that atom's back bonds (X is the site's own atom), at the dangling bonds in a stack of Al₂O₃ on As-terminated In₀.₅Ga₀.₅As(001)"], "model": "The clean cell has 247 atoms and is 11.8 × 11.7 Å in the plane. It repeats 20 Å of In₀.₅Ga₀.₅As and 12 Å of amorphous Al₂O₃, with no vacuum. The cell is a periodic stack of 20 Å of In₀.₅Ga₀.₅As(001), at its own r²SCAN lattice in the plane, and 12 Å of amorphous Al₂O₃, of about 3.2 g/cm³. The alloy is ordered, with In and Ga in alternate planes that are normal to the interface. The channel's two faces have 13 As–Al and 4 As–H bonds, and 4 As–As between their own atoms. The film has just enough oxygen to close every shell. The learned potentials NEP89 and PET-MAD melted the film and cooled it over about 110 ps, with restraints that kept the faces' chosen bonds, the layers and a small dipole, and kept it from crystallising. It was chosen from several such quenches for a clean gap and a weak field in the channel, in r²SCAN. r²SCAN made and undid 12 defects in it, to let it settle, and relaxed its atoms and its period. A real interface has many local structures, and this is only one model. Its faces' As was allowed to bond to the film's metal but not to O, which sets a large dipole. Seven As atoms there are threefold. In HSE06 the film's bands, and probably its defects' levels with them, lie 1.7 eV lower against the channel than on a cation-terminated (001) face, and the barrier for electrons is 1.1 eV in place of 2.8. Measured barriers are nearer the latter.", "method": "Plane-wave PAW DFT, with waves that fade out about a cutoff of 510 eV and end at 561, the one k-point (¼, ¼, ¼) and 0.01 eV of Gaussian smearing. A model of springs sketched routes for this step, with its possible partners and the sides from which they meet. PET-MAD and another learned potential followed those, and proposed 3 routes. The meta-GGA r²SCAN took a single point at each one's top, and relaxed the ends of each, with all atoms free in a fixed lattice.", "no_result": "No barrier could be calculated, as no route that was tried had both two stable ends and a converged band.", "each_route_in_r²SCAN": ["Its end relaxed to the start's bonds, or most of the way.", "Its end relaxed to the start's bonds, or most of the way.", "Its end relaxed to the start's bonds, or most of the way."], "what_one_route's_ends_relaxed_to_in_r²SCAN": {"start": [{"atom": "H248", "bonds_angstrom": {"As2": 1.521}}, {"atom": "As2", "bonds_angstrom": {"H248": 1.521, "Ga12": 2.488, "Al188": 2.571, "In13": 2.801}, "bond_angles_degrees": [86.9, 87.2, 94.7, 103.6, 124.1, 132.2]}, {"atom": "In13", "bonds_angstrom": {"As21": 2.645, "As18": 2.656, "As5": 2.791, "As2": 2.801}, "bond_angles_degrees": [87.3, 107.0, 108.0, 111.9, 117.3, 123.4]}], "end": [{"atom": "H248", "bonds_angstrom": {"As2": 1.515}}, {"atom": "As2", "bonds_angstrom": {"H248": 1.515, "Ga12": 2.515, "Al188": 2.585, "In13": 2.775}, "bond_angles_degrees": [93.2, 98.3, 101.9, 103.7, 121.0, 129.7]}, {"atom": "In13", "bonds_angstrom": {"As21": 2.647, "As18": 2.66, "As2": 2.775, "As5": 2.803}, "bond_angles_degrees": [86.4, 102.8, 114.1, 115.0, 116.6, 122.4]}]}, "run_times": ["r²SCAN relaxation (247 atoms): 162 s on 16 vCPUs (AMD EPYC).", "r²SCAN single point with a search for lower states in the DFT code (247 atoms): 108 s on 32 vCPUs (AMD EPYC).", "sketches of the reaction's routes from a model of springs: 5 s on 2 vCPUs (AMD EPYC).", "searches for saddles and their ends with a learned potential, and not DFT (247 atoms): 19 s on one shared H100.", "search of the reaction's routes with the learned potential PET-MAD (247 atoms): 686 s on 16 vCPUs (AMD EPYC).", "r²SCAN single point, 3 runs (247 atoms): 124 to 249 s each on 16 vCPUs (Intel Xeon).", "r²SCAN relaxation of a reaction's end in the DFT code, 6 runs (247 atoms): 109 to 602 s each on 16 vCPUs (AMD EPYC, Intel Xeon)."]}